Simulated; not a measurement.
{"formula": "Ta12O29", "space_group": "C2/m", "property": "electric field gradients and quadrupole couplings", "method": {"name": "r²SCAN", "program": "dft", "known_error": "In our tests on 74 crystals, 83 quadrupole couplings of various elements lay typically 10% from the measured ones, and within 25% four times in five, though small ones can be far off."}, "notes": ["The gradients are for atoms at rest. Vzz is the tensor's principal value of largest size. A coupling is the size of eQVzz/h, for the isotope's tabulated quadrupole moment Q (Stone, IAEA, INDC(NDS)-0833, 2021). A site's number counts its element's sites in the structure's order.", "Spin–orbit coupling is left out, which can move the gradients at and beside Ta. In our tests it moved some heavy elements' by next to nothing, and Bi's in Bi₂Se₃ by over half."], "caution": "Some of these results are doubtful; see the notes after them.", "values": {"sites": {"Ta1": {"Vzz_1e21_V_per_m2": -28.3, "asymmetry": 0.44, "isotope": "181Ta", "quadrupole_coupling_size_MHz": 2170, "highest_NQR_line_MHz": 456}, "Ta2": {"Vzz_1e21_V_per_m2": 22.2, "asymmetry": 0.15, "isotope": "181Ta", "quadrupole_coupling_size_MHz": 1702, "highest_NQR_line_MHz": 364}, "Ta3": {"Vzz_1e21_V_per_m2": 11.0, "asymmetry": 0.61, "isotope": "181Ta", "quadrupole_coupling_size_MHz": 841, "highest_NQR_line_MHz": 173}, "Ta4": {"Vzz_1e21_V_per_m2": -8.31, "asymmetry": 0.12, "isotope": "181Ta", "quadrupole_coupling_size_MHz": 637, "highest_NQR_line_MHz": 136}, "Ta5": {"Vzz_1e21_V_per_m2": -11.7, "asymmetry": 0.12, "isotope": "181Ta", "quadrupole_coupling_size_MHz": 895, "highest_NQR_line_MHz": 191}, "Ta6": {"Vzz_1e21_V_per_m2": -14.2, "asymmetry": 0.12, "isotope": "181Ta", "quadrupole_coupling_size_MHz": 1086, "highest_NQR_line_MHz": 232}, "O1": {"Vzz_1e21_V_per_m2": 2.34, "asymmetry": 0.86, "Vzz_axis": "towards a neighbouring Ta", "isotope": "17O", "quadrupole_coupling_size_MHz": 1.45, "highest_NQR_line_MHz": 0.392}, "O2": {"Vzz_1e21_V_per_m2": 2.43, "asymmetry": 0.66, "Vzz_axis": "towards a neighbouring Ta", "isotope": "17O", "quadrupole_coupling_size_MHz": 1.51, "highest_NQR_line_MHz": 0.421}, "O3": {"Vzz_1e21_V_per_m2": -1.61, "asymmetry": 0.47, "Vzz_axis": "at 88° to its shortest bond (to Ta)", "isotope": "17O", "quadrupole_coupling_size_MHz": 0.998, "highest_NQR_line_MHz": 0.288}, "O4": {"Vzz_1e21_V_per_m2": 0.7, "asymmetry": 0.29, "Vzz_axis": "at 40° to its shortest bond (to Ta)", "isotope": "17O", "quadrupole_coupling_size_MHz": 0.434, "highest_NQR_line_MHz": 0.128}, "O5": {"Vzz_1e21_V_per_m2": -1.11, "asymmetry": 0.55, "Vzz_axis": "along b", "isotope": "17O", "quadrupole_coupling_size_MHz": 0.69, "highest_NQR_line_MHz": 0.196}, "O6": {"Vzz_1e21_V_per_m2": -1.21, "asymmetry": 0.83, "Vzz_axis": "at 87° to its shortest bond (to Ta)", "isotope": "17O", "quadrupole_coupling_size_MHz": 0.748, "highest_NQR_line_MHz": 0.203}, "O7": {"Vzz_1e21_V_per_m2": -2.56, "asymmetry": 0.68, "Vzz_axis": "at 75° to its shortest bond (to Ta)", "isotope": "17O", "quadrupole_coupling_size_MHz": 1.58, "highest_NQR_line_MHz": 0.442}, "O8": {"Vzz_1e21_V_per_m2": 1.68, "asymmetry": 0.91, "Vzz_axis": "towards a neighbouring Ta", "isotope": "17O", "quadrupole_coupling_size_MHz": 1.04, "highest_NQR_line_MHz": 0.279}, "O9": {"Vzz_1e21_V_per_m2": -2.73, "asymmetry": 0.47, "Vzz_axis": "at 86° to its shortest bond (to Ta)", "isotope": "17O", "quadrupole_coupling_size_MHz": 1.69, "highest_NQR_line_MHz": 0.488}, "O10": {"Vzz_1e21_V_per_m2": 3.43, "asymmetry": 0.93, "Vzz_axis": "along b", "isotope": "17O", "quadrupole_coupling_size_MHz": 2.12, "highest_NQR_line_MHz": 0.567}, "O11": {"Vzz_1e21_V_per_m2": -1.82, "asymmetry": 0.17, "Vzz_axis": "at 77° to its shortest bond (to Ta)", "isotope": "17O", "quadrupole_coupling_size_MHz": 1.13, "highest_NQR_line_MHz": 0.336}, "O12": {"Vzz_1e21_V_per_m2": 3.52, "asymmetry": 0.92, "Vzz_axis": "along b", "isotope": "17O", "quadrupole_coupling_size_MHz": 2.18, "highest_NQR_line_MHz": 0.584}, "O13": {"Vzz_1e21_V_per_m2": -3.46, "asymmetry": 0.88, "Vzz_axis": "at 87° to its shortest bond (to Ta)", "isotope": "17O", "quadrupole_coupling_size_MHz": 2.14, "highest_NQR_line_MHz": 0.577}, "O14": {"Vzz_1e21_V_per_m2": -4.87, "asymmetry": 0.51, "Vzz_axis": "at 82° to its shortest bond (to Ta)", "isotope": "17O", "quadrupole_coupling_size_MHz": 3.01, "highest_NQR_line_MHz": 0.864}, "O15": {"Vzz_1e21_V_per_m2": -1.21, "asymmetry": 0.94, "Vzz_axis": "at 84° to its shortest bond (to Ta)", "isotope": "17O", "quadrupole_coupling_size_MHz": 0.747, "highest_NQR_line_MHz": 0.2}}}, "structure": {"cell": {"a": 20.686, "b": 3.841, "c": 15.647, "beta": 113.09}, "sites": [["Ta", "4i", 0.0391, 0, 0.1318], ["Ta", "4i", 0.0677, 0, 0.6], ["Ta", "4i", 0.12, 0, 0.4034], ["Ta", "4i", 0.1452, 0, 0.8699], ["Ta", "4i", 0.2243, 0, 0.1344], ["Ta", "4i", 0.3037, 0, 0.4024], ["O", "2a", 0, 0, 0], ["O", "4i", 0.0316, 0, 0.4387], ["O", "4i", 0.0556, 0, 0.8648], ["O", "4i", 0.0766, 0, 0.2808], ["O", "4i", 0.1019, 0, 0.7246], ["O", "4i", 0.1383, 0, 0.1421], ["O", "4i", 0.1655, 0, 0.5709], ["O", "4i", 0.1894, 0, 0.0016], ["O", "4i", 0.2184, 0, 0.416], ["O", "4i", 0.249, 0, 0.8593], ["O", "4i", 0.2724, 0, 0.2768], ["O", "4i", 0.333, 0, 0.1385], ["O", "4i", 0.3667, 0, 0.5564], ["O", "4i", 0.4152, 0, 0.4156], ["O", "4i", 0.4557, 0, 0.854]], "relaxed_in": "r²SCAN", "starting_structure": "a guess, made by putting other elements into another crystal's structure, and relaxing or resizing it with learned potentials"}, "ground_state": {"method": "r²SCAN", "program": "dft", "energy_above_hull_meV_per_atom": 19, "magnetic_order": "none"}, "notes_on_the_results": {"notes": ["By Löwdin's projections, O12's p orbital along the axis of Vzz holds 1.60 electrons, and the two across it 1.70 each on average; O13's p orbital along the axis of Vzz holds 1.71 electrons, and the two across it 1.65 each on average; O14's p orbital along the axis of Vzz holds 1.74 electrons, and the two across it 1.63 each on average. These counts move charge from anions to cations, so they compare only between sites with like neighbours, and to about 0.03 electron. In our tests an imbalance of under 0.2 electron followed the gradient poorly.", "At Ta1, Ta2, Ta3, Ta4, Ta5 and Ta6, a coarser mesh of k-points may change the gradient by up to a quarter, or by 0.04 × 10²¹ V/m² where it is small.", "Where the asymmetry is near 1, Vzz's sign and axis say little.", "The remaining notes are on the crystal's structure and ground state.", "The ground state's Fermi level lies about 0.8 eV above a gap of about 2.5 eV, with 2 electrons between them for every 41 atoms."]}, "run_times": {"this_property": ["r²SCAN single point with electric field gradients, 2 runs (41 atoms): 29 s (90 k-points) and 44 s (225 k-points) on 16 vCPUs (AMD EPYC).", "r²SCAN single point (41 atoms, 225 k-points): 65 s on 16 vCPUs (AMD EPYC).", "Together these used 37 vCPU-minutes."]}}